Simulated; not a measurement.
{"formula": "InThNS2", "space_group": "P4/nmm", "property": "refractive index and optical absorption", "method": {"name": "r²SCAN by independent particles, moved to HSE06's gap, without excitons, local fields, phonons or spin–orbit coupling", "program": "dft", "known_error": "In our tests on 54 crystals with direct gaps over 1.2 eV, it missed the refractive index measured below the gap by 3% on average, while Abbe numbers were about a quarter too high, and absorption near the edge was often only half the measured."}, "notes": ["The onsets share the error of HSE06's gap. In our tests on 150 semiconductors to which it gave 1 to 4 eV, HSE06 missed the measured gap by 0.3 eV on average, and was up to about 1 eV too narrow in ionic ones."], "caution": "Some of these results are doubtful; see the notes after them.", "values": {"refractive_index_at_long_wavelengths": 2.75, "electronic_permittivity": 7.55, "refractive_index_at_589_nm": 2.99, "refractive_index_at_589_nm_by_polarisation": {"across c": 2.83, "along c": 3.29}, "birefringence_at_long_wavelengths": 0.18, "birefringence_at_589_nm": 0.456, "abbe_number": null, "onset_of_direct_absorption_at_1_per_μm_eV": 1.77, "onset_above_band_gap_eV": 0.58, "onset_of_direct_absorption_at_10_per_μm_eV": 3.21, "direct_absorption_at_589_nm_per_μm": 3.0, "efficiency_of_an_ideal_solar_cell_0.5_μm_thick_by_direct_absorption_percent": 17.7}, "structure": {"origin_choice": 2, "cell": {"a": 4.023, "c": 12.992}, "sites": [["In", "2c", 0.25, 0.25, 0.3932], ["Th", "2c", 0.25, 0.25, 0.9087], ["N", "2a", 0.75, 0.25, 0], ["S", "2c", 0.25, 0.25, 0.2098], ["S", "2c", 0.25, 0.25, 0.5855]], "relaxed_in": "r²SCAN", "starting_structure": "a calculated one from the Alexandria database"}, "ground_state": {"method": "r²SCAN", "program": "dft", "energy_above_hull_meV_per_atom": 29, "magnetic_order": "none"}, "notes_on_the_results": {"notes": ["Every transition is moved up by 0.56 eV, which makes the least direct gap 1.29 eV, as in HSE06. The band gap in HSE06 is 1.19 eV, and without phonons nothing is absorbed between the two.", "The transition across r²SCAN's least direct gap, at Z, is weak: its Kane energy 2|p|²/m is 0.02 eV, as a mean over polarisations (0.03 across c and 0.00 along c). That is summed over the 2 transitions within about 0.03 eV of the lowest. The first transition at that point whose mean Kane energy is 1 eV or more lies 2.93 eV higher.", "Direct absorption that is under 1 per μm, but can still matter in a thick piece, begins at the least direct gap of 1.29 eV.", "Some polarisation reaches 1 per μm at 1.72 eV, and at 2.01 eV all of them do, a spread of 0.29 eV. By axis, it is first reached at 1.72 eV across c and 2.01 eV along c.", "Up to 8 eV, the mean ε₂, smoothed by 0.1 eV, has peaks of 7.2 at 3.6 eV, 12 at 5.8 eV and 12 at 6.5 eV.", "Light of 589 nm lies above the direct gap, so the index there is the real part of a complex one, which we haven't tested and which can change fast with the wavelength. The mean index rises by 0.0968 from 656 to 486 nm, for an Abbe number of 20.5, which doesn't count, since the crystal absorbs at or near those wavelengths.", "Sunlight (AM1.5G) offers 40.6 mA/cm² above the band gap of 1.19 eV, of which a film 500 nm thick on a mirror, with no reflection at its front, absorbs 22.0 by direct transitions. With only the radiative loss of a perfect absorber with that gap, a film's efficiency would be 17.7%.", "Spin–orbit coupling, which is left out, narrows the least direct gap by 0.11 eV, and may move the onsets by as much.", "The remaining notes are on the crystal's structure and ground state.", "At its size, the gap in r²SCAN is typically 20 to 40% too narrow, by our tests, and can be under half the real one."]}, "run_times": {"this_property": ["HSE06 single point with band energies (10 atoms, 147 k-points, bands at 3 k-points): 27 s on 16 vCPUs (AMD EPYC).", "r²SCAN single point with independent-particle optics (10 atoms, 144 k-points, 107 bands, k·p interpolation between the k-points): 58 s on 4 vCPUs (AMD EPYC).", "r²SCAN single point with independent-particle optics (10 atoms, 144 k-points, 1 k-point for the optics, 39 empty bands): 11 s on 4 vCPUs (AMD EPYC).", "Together these used 12 vCPU-minutes."]}}